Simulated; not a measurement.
{"formula": "LaY3Se6", "space_group": "P2_1/m", "property": "barrier to an ion's migration", "of": {"ion": "La", "charge": 3, "mechanism": "vacancy", "path": "the easiest"}, "method": {"name": "HSE06 in a supercell, on paths from nudged elastic bands in the learned potential PET-MAD", "program": "The DFT code, with UPET 0.3.1 and ASE 3.30 for the paths", "known_error": "In our tests on 21 barriers of charged defects in insulators, nearly all of them vacancies, HSE06 missed the measured one by 0.16 eV on average and was too low in 17, where r²SCAN missed by 0.13 eV; none of those had a charge of over 2, for which supercells err more."}, "notes": ["The barrier is the least energy, above the lowest form of one isolated vacancy, at which the hops that were found join into an endless path. The energy to make the vacancy, its binding to other defects, and zero-point motion are left out.", "The potential's own figures and the size corrections come from structures that the learned potential PET-MAD relaxed and DFT didn't. The potential was trained on r²SCAN, and has no notion of charge.", "Each energy has its own size correction, for the strain between the defect and its periodic copies, which the potential finds in a cell of 240 atoms. By a sum over point charges, the charge's interaction with its copies makes the barrier too high by about 1.5 eV divided by the static permittivity, which wasn't calculated.", "HSE06 samples the supercell's whole zone with one special k-point.", "The search follows a limited number of forms and hops, and can miss a lower path.", "Fixed settings of the search for hops, unless a run says otherwise: BFGS relaxes the defect's forms to 0.015 eV/Å or for 150 steps, whichever comes first. Each hop is first relaxed halfway along, in up to 5 of the roomiest ways past the atoms in between. Only hops that may bear on a barrier, and a few more, get a band, by one of those ways. Another way gets one only if its middle lies below that band's top, so a lower way can be missed. A band starts with 5 to 9 images between its ends, and has springs of 1 eV/Å² and the improved tangent. FIRE moves it to 0.3 eV/Å or for 25 steps, and then, with its top image climbing and looser limits for the others, to 0.04 eV/Å or for 80 steps. A band that passes a resting place is split there. A top image that hasn't settled is then moved on its own, by BFGS. A hop is given up if its ends relax to other places, if over 0.12 eV/Å is left on its top image, or if an atom jumps over 2.2 Å between images. In a larger cell BFGS relaxes each form and saddle to 0.01 eV/Å or for 110 steps, with a saddle kept from moving along its unstable mode, or along its band if none is found. It counts as lost there if its fastest atom's distance to one of its 4 nearest neighbours changes by over 0.3 Å. Any band still running 120 minutes into the search is stopped, and so is any relaxation at 180 minutes.", "Fixed settings of the denser bands in PET-MAD: up to 12 hops that still have no saddle, and may decide the easiest path or the barrier that was asked for, get such bands from two starts, and keep the lower. Those have 7 to 35 images between their ends, whatever number the run has set, and springs of 5 eV/Å². FIRE moves them whole for up to 250 steps, and only then do their top images climb, by BFGS. They are given up 220 minutes into the search, and in this potential the search's other two limits on time are 180 minutes longer than usual.", "Fixed settings of DFT's correction of a hop: it takes up to 10 quasi-Newton steps, which start from the potential's force constants and move no atom over 0.2 Å. They end once the next is predicted to change the energy by under 0.02 eV, or 0.06 after the last that is allowed, and that change is added. A saddle whose first forces reach 0.15 eV/Å (rms) is also tested by a step off it, if any step is left. HSE06 takes its own such steps after the semilocal functional's, from that one's geometry and force constants wherever it has settled the cell."], "caution": "The crystal's structure or ground state is in some doubt; see the notes after the results.", "values": {"barrier_eV": 1.43, "path_crosses_the_crystal": "along b", "hops_calculated_in_DFT": [{"between": "two La sites", "length_Å": 4.15, "direction": "along b", "saddle_above_the_lowest_form_eV": 1.43}], "neighbours_of_the_moving_ion": {"at_the_limiting_saddle": "3 Se at 2.74 to 2.88 Å", "nearest_other_atom_there": "Se at 3.39 Å", "nearest_Se_there_had_they_not_moved": "2.00 to 2.61 Å", "nearest_Se_when_it_is_on_its_lattice_site": "8 at 3.05 to 3.18 Å"}, "size_correction_in_the_barrier_eV": -0.07, "by_the_learned_potential_alone": {"barrier_eV": 1.36, "energies_along_the_limiting_hop_without_size_correction_eV": [0.0, 0.33, 0.92, 1.31, 1.44, 1.3, 0.87, 0.3, 0.0], "limiting_hop_bows_by_Å": 0.3}}, "structure": {"cell": {"a": 11.585, "b": 4.147, "c": 11.878, "beta": 109.15}, "sites": [["La", "2e", 0.0496, 0.25, 0.196], ["Y", "2e", 0.1597, 0.25, 0.5868], ["Y", "2e", 0.4422, 0.25, 0.3339], ["Y", "2e", 0.6799, 0.25, 1], ["Se", "2e", 0.1195, 0.25, 0.9646], ["Se", "2e", 0.3917, 0.25, 0.5567], ["Se", "2e", 0.4813, 0.25, 0.1141], ["Se", "2e", 0.7342, 0.25, 0.7712], ["Se", "2e", 0.8024, 0.25, 0.2501], ["Se", "2e", 0.9163, 0.25, 0.5931]], "relaxed_in": "r²SCAN+rVV10", "starting_structure": "a calculated one from the Alexandria database"}, "ground_state": {"method": "r²SCAN+rVV10", "program": "dft", "energy_above_hull_meV_per_atom": 0, "magnetic_order": "none"}, "notes_on_the_results": {"notes": ["The supercell has 60 atoms and repeats every 11.6 Å, with the crystal's lattice held. The vacancy is made by removing La³⁺, against a uniform background charge, so no polaron goes with it. A real vacancy may take a lower charge than that. The lattice is r²SCAN+rVV10's, and HSE06's own could give another barrier. Nothing is added to HSE06 for the dispersion forces that the ground state's method has. The potential has no notion of charge, so its own energies may be those of another charge.", "For comparison, r²SCAN+rVV10 by the DFT code puts the limiting saddle 1.52 eV above the same form of the vacancy, with the same correction for the cell's size, where HSE06 has 1.43.", "On the vacancy and the saddle as r²SCAN+rVV10 had relaxed them, HSE06 found forces of 0.04 and 0.04 eV/Å (rms), for which the change from relaxing, under 0.02 eV, was only estimated.", "Of 2 candidate hops, the potential has a finished band for 1. Those with no finished band include one of 4.88 Å, whose roughly relaxed middle lies at 3.17 eV.", "In the supercell the potential has 1.44 eV for the saddle that limits its own easiest path, and on the same structures, with no atom moved, a second potential, PET-OMat, has 1.46 eV.", "The remaining notes are on the crystal's structure and ground state.", "At its size, the gap in r²SCAN+rVV10 is typically 20 to 40% too narrow, by our tests, and can be under half the real one."]}, "run_times": {"this_property": ["HSE06 single point, 3 runs: from 27 s (20 atoms, 8 k-points) to 1.8 min (59 atoms, 1 k-point, charged cell) on 16 vCPUs, summing to 3.6 min.", "r²SCAN+rVV10 single point, 5 runs: from 16 s (20 atoms, 8 k-points) to 47 s (59 atoms, 1 k-point, charged cell) on 4 vCPUs (AMD EPYC), summing to 3.1 min.", "The learned potential PET-MAD, relaxations and nudged elastic bands for a vacancy's hops, then single points of the smaller cell in PET-OMat (59 atoms, at least 1 path, minima and saddles relaxed again with 239 atoms): 72 s on 16 vCPUs (AMD EPYC).", "The learned potential PET-MAD, finite-difference Hessian to precondition DFT's steps, 2 runs (59 atoms): 41 s each on 4 vCPUs (AMD EPYC).", "Together these used 95 vCPU-minutes."]}}